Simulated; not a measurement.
{"formula": "Bi2O2Se", "space_group": "I4/mmm", "property": "the electronic permittivity and Born charges in a chosen functional, on the same structure", "method": {"name": "the electrons' response, starting from the crystal as relaxed in r²SCAN", "program": "our DFT code", "settings": {"functional": "pbesol"}, "run_in": "PBEsol", "as_run": ["Our DFT code calculated the response to a field by perturbation theory in PBEsol, on the structure from r²SCAN."], "by_quantity": ["birefringence: PBEsol, on the structure from r²SCAN, of the electrons alone, at long wavelengths; in size", "electronic permittivity: PBEsol, on the structure from r²SCAN", "refractive index: PBEsol, on the structure from r²SCAN, of the electrons alone, at long wavelengths"], "in_general": "Perturbation theory in the chosen functional, with no U, gives the electrons' response to a uniform field, with local fields and exchange and correlation. The structure and magnetic order stay the ground state's, so a difference between functionals is the electrons' alone. Against about 20 crystals' measurements, the mean permittivity in PBEsol was typically 10% high, in r²SCAN 4% high and in HSE06 2% off, more at narrow gaps. Our DFT code, or in a repeat VASP, gives the permittivity and the Born charges, and our own scripts impose the crystal's symmetry and the charges' sum rule, and take square roots for the indices."}, "notes": ["Our DFT code calculated the response to a field by perturbation theory in PBEsol, on the structure from r²SCAN."], "structure": {"cell": {"a": 3.893, "c": 12.287}, "sites": [["Bi", "4e", 0, 0, 0.3524], ["O", "4d", 0, 0.5, 0.25], ["Se", "2a", 0, 0, 0]], "relaxed_in": "r²SCAN", "starting_structure": "a calculated one from the Materials Project"}, "values": {"electronic_permittivity_in_PBEsol": 12.91, "refractive_index_in_PBEsol": 3.592, "birefringence_in_PBEsol": 0.516}, "notes_on_the_results": {"notes": ["Electronic permittivity ε∞, with the ions held: 14.11 in the plane of a and b and 10.50 along c, with a mean of 12.91. Well below the gap and above the vibrations, the mean gives a refractive index of 3.592, and the birefringence is 0.516, with the lower index for a field along c.", "Born charges in e, as means over directions: Bi +5.89, O −3.96, Se −3.87 (principal values −4.24, −4.24 and −3.12)."]}, "run_times": {"this_calculation": ["Our DFT code, PBEsol single point (5 atoms, 147 k-points): 2 s on 4 vCPUs (Intel Xeon).", "Our DFT code, PBEsol DFPT permittivity and Born charges with their ground state (5 atoms, 147 k-points, 1,728-point k-mesh for the field's response in a reduced basis, 4,608-point k-mesh for the sum of the electric susceptibility): 2.8 min on 16 vCPUs (Intel Xeon).", "Together these used 44 vCPU-minutes."]}}